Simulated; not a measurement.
{"formula": "NaErO2", "space_group": "C2/c", "property": "dielectric response", "method": {"name": "r²SCAN perturbation theory, at 0 K", "program": "our DFT code", "known_error": "In our tests against measurements, in r²SCAN, electronic permittivities of main-group and closed-shell compounds were typically 4% too high (65 crystals), and static ones under 20 were 4% off (85, mostly measured at room temperature); in oxides with 4f in the core, three electronic ones were within 7% and four static ones under 30 were 1 to 22% off."}, "notes": ["The indices and the reflectance, at normal incidence, hold well below the gap and above the vibrations, and the polarisability is by Clausius and Mossotti's relation. A single permittivity is a mean over directions, and the single index and the reflectance follow from the mean electronic permittivity. The principal indices are listed lowest first, and the birefringence is their spread.", "Tensors have x along a and y in the plane of a and b, and a Born tensor is that of the atom at its site's listed position, with a row for each direction of the field. An element's sites are numbered in the structure's order.", "The listed frequencies are harmonic, at Γ and transverse, with each degenerate set given once. Stability away from Γ wasn't calculated.", "The remaining notes are on the crystal's structure and ground state.", "Er is calculated as trivalent, with its 4f electrons held in the core, so their moment and levels are left out. Its PAW file is pslibrary's, regenerated with an added f projector that was set by agreement with VASP.", "The gap in r²SCAN is usually too narrow, but the 4f levels that are left out, above all Pr's and Tb's, can really lie inside a wide gap, and make the real one narrower still."], "structure": {"cell": {"a": 6.565, "b": 13.037, "c": 5.847, "beta": 122.92}, "sites": [["Na", "4e", 0, 0.0557, 0.25], ["Na", "4e", 0, 0.8198, 0.25], ["Er", "4e", 0, 0.3067, 0.25], ["Er", "4e", 0, 0.5672, 0.25], ["O", "8f", 0.2056, 0.4365, 0.2082], ["O", "8f", 0.2296, 0.3119, 0.7099]], "relaxed_in": "r²SCAN", "starting_structure": "a measured one from the Crystallography Open Database"}, "values": {"static_permittivity": 14.6, "electronic_permittivity": 3.42, "ionic_permittivity": 11.1, "refractive_index": 1.85, "principal_refractive_indices": [1.792, 1.868, 1.885], "birefringence": 0.093, "reflectance_below_the_gap": 0.089, "electronic_polarisability_Å3_per_formula_unit": 5.6, "static_permittivity_tensor": [[11.3, 0, -1.9], [0, 13.8, 0], [-1.9, 0, 18.6]], "electronic_permittivity_tensor": [[3.3, 0, -0.15], [0, 3.49, 0], [-0.15, 0, 3.46]], "born_charges_e": [{"site": "Na1", "mean": 1.05, "tensor": [[1.1, 0, 0.14], [0, 0.98, 0], [0.16, 0, 1.08]]}, {"site": "Na2", "mean": 1.04, "tensor": [[1.08, 0, 0.01], [0, 0.96, 0], [0.01, 0, 1.09]]}, {"site": "Er1", "mean": 3.58, "tensor": [[3.34, 0, 0.09], [0, 3.84, 0], [0.04, 0, 3.55]]}, {"site": "Er2", "mean": 3.64, "tensor": [[3.36, 0, -0.88], [0, 3.92, 0], [-0.87, 0, 3.64]]}, {"site": "O1", "mean": -2.31, "tensor": [[-2.1, 0, 0.32], [0, -2.49, 0], [0.29, -0.02, -2.34]]}, {"site": "O2", "mean": -2.35, "tensor": [[-2.34, 0.93, 0], [0.94, -2.35, 0.01], [0.04, -0.02, -2.34]]}], "infrared_active_frequencies_cm-1": [94, 103, 152, 162, 171, 198, 243, 259, 261, 285, 292, 294, 328, 351, 355, 367, 386, 417, 432, 501, 567], "permittivity_that_each_adds": [0.03, 1.44, 0.12, 0.66, 0.02, 0.37, 1.6, 0.07, 0.03, 0.21, 1.89, 2.73, 1.45, 0.19, 0.19, 0.0, 0.03, 0.04, 0.06, 0.0, 0.01], "other_optical_frequencies_cm-1": [87, 100, 122, 144, 162, 170, 172, 201, 212, 260, 262, 263, 285, 315, 334, 351, 378, 389, 403, 420, 429, 437, 474, 567], "highest_polar_longitudinal_frequency_cm-1": 594}, "ground_state": {"method": "r²SCAN", "program": "our DFT code", "energy_above_hull_meV_per_atom": 0, "magnetic_order_without_4f_moments": "none"}, "notes_on_the_results": {"notes": ["Of the 11.1 that the ions add to the mean permittivity, 2.73 comes from the vibration at 294 cm⁻¹ (kinetic energy 74% O and 21% Na), 1.89 from that at 292 cm⁻¹ (60% O, 26% Na and 14% Er) and 1.60 from that at 243 cm⁻¹ (54% Na, 34% O and 12% Er). The lowest vibration that adds 0.1 or more is at 103 cm⁻¹ (90% Na), and adds 1.44. The polar vibrations' mean frequency, weighted by what each adds and taken over inverse squares, is 200 cm⁻¹.", "The lowest optical vibration's kinetic energy is 79% Er and 19% Na, and the highest one's 99% O.", "The structure's symmetry forbids piezoelectricity."]}, "run_times": {"this_property": ["Our DFT code, r²SCAN DFPT Γ-point phonons, permittivity and Born charges with their ground state (16 atoms, 48 k-points, 576-point k-mesh for the field's response in a reduced basis): 6.7 min on 16 vCPUs (AMD EPYC)."]}}